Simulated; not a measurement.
{"formula": "Sr2TcO4", "space_group": "I4/mmm", "property": "altermagnetism and spin splitting", "method": {"name": "r²SCAN", "program": "dft", "known_error": "Its classing of a given order agreed with a second analysis for all 137 antiferromagnets in our tests, so it is as sure as the calculated order and structure."}, "notes": ["In the calculated order, spins are opposed in all of the Tc–Tc pairs at 3.92 Å and in none at 5.55 Å. The real crystal's pattern can be another.", "The remaining notes are on the crystal's structure and ground state.", "r²SCAN can choose the wrong magnetic order, or give one to a crystal that really has none."], "caution": "The crystal's structure or ground state is in some doubt; see the notes after the results.", "structure": {"cell": {"a": 3.925, "c": 12.677}, "sites": [["Sr", "4e", 0, 0, 0.3538], ["Tc", "2a", 0, 0, 0], ["O", "4c", 0, 0.5, 0], ["O", "4e", 0, 0, 0.1619]], "relaxed_in": "r²SCAN", "starting_structure": "a calculated one from the Materials Project"}, "values": {"is_altermagnet": false, "largest_spin_moment_within_a_sphere_μB": 1.47}, "ground_state": {"method": "r²SCAN", "program": "dft", "energy_above_hull_meV_per_atom": 0, "magnetic_order": "antiferromagnetic"}, "notes_on_the_results": {"notes": ["It isn't an altermagnet, since a translation takes one spin's atoms to the other's, which makes the two spins' bands the same at every k-point. None of the orders that were searched is one.", "The remaining notes are on the crystal's structure and ground state.", "Without a U, the gap in r²SCAN of a compound with moments on an open d shell can be several times too narrow."]}}